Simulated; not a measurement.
{"formula": "RbIn5S8", "space_group": "C2/m", "property": "elastic stiffness", "method": {"name": "r²SCAN, from the stresses under strains of about 1% with the atoms relaxed, at 0 K", "program": "dft", "known_error": "In our tests of r²SCAN on semiconductors and insulators without moments, the bulk modulus was typically 6% from the measured one (167 crystals), and the shear modulus 4%, mostly too high (57)."}, "notes": ["The constants are the independent ones, in Voigt's notation, with x along a and y in the plane of a and b.", "The first three moduli are a polycrystal's, as Hill's means of Reuss's and Voigt's bounds, and they give the sound speeds and the Debye temperature. The hydrostatic bulk modulus is a single crystal's, in the limit of zero pressure. The minimum conductivity is Cahill's estimate of what vibrations alone would carry in the same solid fully disordered, at high temperature, and isn't the crystal's.", "An elastically stable crystal can still have unstable vibrations.", "The remaining notes are on the crystal's structure and ground state.", "The gap in r²SCAN is typically 20 to 30% too narrow, by our tests."], "caution": "Some of these results are doubtful; see the notes after them.", "structure": {"cell": {"a": 19.122, "b": 3.883, "c": 9.346, "beta": 103.11}, "sites": [["Rb", "2a", 0, 0, 0], ["In", "2d", 0, 0.5, 0.5], ["In", "4i", 0.1484, 0, 0.4224], ["In", "4i", 0.2111, 0, 0.8389], ["S", "4i", 0.0837, 0, 0.6313], ["S", "4i", 0.2634, 0, 0.3469], ["S", "4i", 0.3345, 0, 0.0209], ["S", "4i", 0.4264, 0, 0.705]], "relaxed_in": "r²SCAN", "starting_structure": "a calculated one from the Materials Project"}, "values": {"bulk_modulus_GPa": 44.2, "shear_modulus_GPa": 16.5, "young_modulus_GPa": 44.0, "poisson_ratio": 0.33, "elastically_stable": true, "elastic_constants_GPa": {"C11": 93.3, "C12": 33.7, "C13": 22.2, "C22": 96.2, "C23": 19.6, "C33": 67.1, "C44": 16.8, "C55": 14.7, "C66": 5.8, "C15": -1.9, "C25": 2.1, "C35": 3.0, "C46": -1.0}, "density_g_per_cm3": 4.5, "hydrostatic_bulk_modulus_GPa": 43.1, "bulk_modulus_bounds_GPa": [43.1, 45.3], "shear_modulus_bounds_GPa": [13.4, 19.5], "universal_anisotropy_index": 2.3, "bulk_over_shear_modulus": 2.68, "young_moduli_along_x_y_z_GPa": [77.0, 81.5, 59.6], "linear_compressibilities_along_x_y_z_per_TPa": [5.76, 6.12, 11.3], "longitudinal_sound_speed_km_per_s": 3.83, "transverse_sound_speed_km_per_s": 1.91, "mean_sound_speed_km_per_s": 2.15, "debye_temperature_K": 221, "minimum_lattice_thermal_conductivity_W_per_m_K": 0.51}, "ground_state": {"method": "r²SCAN", "program": "dft", "energy_above_hull_meV_per_atom": 0, "magnetic_order": "none"}, "notes_on_the_results": {"notes": ["The crystal is so anisotropic that its polycrystal's shear modulus, and what follows from that, is only a rough guide."]}, "run_times": {"this_property": ["r²SCAN relaxation in a fixed cell for the elastic constants, 9 runs (14 atoms, 60 k-points): from 12 s (3 steps) to 34 s (5 steps) on 16 vCPUs, summing to 3.3 min."]}}